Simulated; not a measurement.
{"formula": "KTeO2Br", "space_group": "P2_1/m", "property": "effective masses", "method": {"name": "r²SCAN without spin–orbit coupling or phonons, as the bare bands' conductivity masses, averaged over each edge's carriers at 300 K", "program": "The DFT code and BoltzTraP2 26.3.1", "known_error": "In our tests against HSE06 with spin–orbit coupling, r²SCAN's mean masses were 8% off for the electrons of 12 semiconductors and 13% off for the holes of nine, which were mostly too light."}, "notes": ["A carrier's mass is the harmonic mean over directions.", "The distance to the next band is the least at one k-point, among the states within 0.1 eV of the edge.", "Spin–orbit coupling on its heavy atoms can change the masses markedly.", "Values are capped at 50 mₑ. A heavier mass is only rough, and the interpolation's noise can make it far too light.", "Coordinates of k are in the reciprocal axes of the conventional cell.", "The remaining notes are on the crystal's structure and ground state.", "The gap in r²SCAN is typically 20 to 30% too narrow, by our tests.", "With spin–orbit coupling a gap in r²SCAN is usually too narrow, so it needn't be nearer the real one than the gap without."], "values": {"electron_mass_mₑ": 1.1, "electron_masses_by_direction_mₑ": {"along b": 0.39, "along [10−1]": 16, "at 6° from [101]": 23}, "electron_density_of_states_mass_mₑ": 5.7, "effective_density_of_conduction_states_at_300_K_per_cm3": 3.5e+20, "conduction_bottom_at": "near k = (0.01, 0.36, −0.46)", "distance_to_the_next_conduction_band_eV": 0.59, "hole_mass_mₑ": 2.2, "hole_masses_by_direction_mₑ": {"along b": 0.83, "along c": 7.5, "normal to the bc plane": "over 50"}, "hole_density_of_states_mass_mₑ": 5.3, "effective_density_of_valence_states_at_300_K_per_cm3": 3.1e+20, "valence_top_at": "Γ", "distance_to_the_next_valence_band_eV": 0.0}, "structure": {"cell": {"a": 7.172, "b": 4.147, "c": 7.912, "beta": 99.08}, "sites": [["K", "2e", 0.207, 0.25, 0.4183], ["Te", "2e", 0.1532, 0.25, 0.9184], ["Br", "2e", 0.5221, 0.25, 0.7591], ["O", "2e", 0.0279, 0.25, 0.701], ["O", "2e", 0.933, 0.25, 0.0537]], "relaxed_in": "r²SCAN", "starting_structure": "a calculated one from the Alexandria database"}, "ground_state": {"method": "r²SCAN", "program": "dft", "energy_above_hull_meV_per_atom": 82, "magnetic_order": "none"}, "notes_on_the_results": {"notes": ["Holes, whose edge lies at Γ: 0.83 mₑ along b, 7.53 along c and over 81 normal to the bc plane, with a harmonic mean of 2.22. Their density-of-states mass, with all bands and valleys, is 5.34 mₑ. At the edge's own wavevector, the next band lies 0.16 eV lower. Among the states within 0.1 eV of the edge, that vertical distance falls to zero."]}, "run_times": {"this_property": ["r²SCAN single point with band energies, 3 runs (10 atoms, 48 k-points): from 11 s (bands at 2 k-points) to 24 s (bands at 84 k-points) on 4 vCPUs (Intel Xeon), summing to 53 s.", "r²SCAN single point with band energies, 4 runs (10 atoms, 48 k-points): from 7 s (bands at 279 k-points) to 15 s (bands at 320 k-points) on 16 vCPUs (Intel Xeon), summing to 44 s.", "BoltzTraP2, band interpolation and Boltzmann transport (10 atoms, 6 bands, 654 irreducible k-points): 25 s on 4 vCPUs (AMD EPYC).", "Together these used 17 vCPU-minutes."]}}